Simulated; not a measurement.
{"formula": "Ca5Si2P", "space_group": "I4/mcm", "property": "relaxed structure and formation energy", "method": {"name": "r²SCAN", "program": "dft", "known_error": "On alloys and other crystals with few anions or none in our tests, it missed measured formation enthalpies by 0.05 eV per atom and volumes by 1.5% on average. Its competing phases and elements may have used any of our builds. Put on one zero, their energies agreed within 0.13 meV per atom in nine of ten, but about one magnetic run in fifty ended in another state."}, "notes": ["A learned potential took the relaxation's first steps, and DFT finished it. No distortion of lower symmetry was looked for, except any that an order of spins or orbitals brings, so the crystal may be unstable against one.", "A label such as Ca1 counts that element's sites, in the structure's order.", "The formation energy is relative to fcc Ca, diamond Si and black P (measured enthalpies usually start from red P or else from white P, which lies higher).", "Our list of phases has no other structure of this formula, so none was compared.", "Its gap is called direct or indirect in the zone of the magnetic cell, which is twice as large as the crystal's primitive cell and folds its bands.", "r²SCAN can choose the wrong magnetic order, or give one to a crystal that really has none."], "caution": "Some of these results are doubtful; see the notes after them.", "structure": {"cell": {"a": 7.593, "c": 14.27}, "sites": [["Ca", "4c", 0, 0, 0], ["Ca", "16l", 0.1743, 0.6743, 0.1449], ["Si", "8h", 0.3859, 0.8859, 0], ["P", "4a", 0, 0, 0.25]], "relaxed_in": "r²SCAN", "before_relaxation": {"source": "a calculated one from the Alexandria database", "space_group": "I4/mcm", "cell": {"a": 7.588, "c": 14.365}, "sites": [["Ca", "4c", 0, 0, 0], ["Ca", "16l", 0.1748, 0.6748, 0.1447], ["Si", "8h", 0.3855, 0.8855, 0], ["P", "4a", 0, 0, 0.25]]}}, "values": {"formation_energy_eV_per_atom": -0.772, "energy_above_hull_meV_per_atom": 30, "cohesive_energy_eV_per_atom": 3.66, "band_gap_eV": 0.35, "gap_is_direct": false, "least_direct_gap_eV": 0.47, "density_g_per_cm3": 2.32, "volume_Å3_per_atom": 25.71, "magnetic_order": "antiferromagnetic", "kind_of_order_is_decided_in_this_method": true, "net_moment_μB_per_formula_unit": 0.0, "dimensions_of_bonding": 3, "is_polar": false, "nearest_neighbours_Å": {"Si–Si": 2.45, "Ca–Si": 3.05, "Ca–P": 3.18}, "neighbours": {"Ca1": "4 Si at 3.06 Å, 8 Ca at 3.48 Å and 2 P at 3.57 Å", "Ca2": "3 Si (2 at 3.05 and 1 at 3.07 Å), 2 P at 3.18 Å and 4 Ca (1 at 3.41, 2 at 3.48 and 1 at 3.74 Å)", "Si": "1 Si at 2.45 Å and 8 Ca (4 at 3.05, 2 at 3.06 and 2 at 3.07 Å)", "P": "10 Ca (8 at 3.18 and 2 at 3.57 Å)"}, "lowest_mixture_of_other_formulas": [{"formula": "Ca5Si3", "space_group": "I4/mcm", "share_of_atoms": 0.5, "formation_energy_eV_per_atom": -0.564, "structure_is_from": "the Materials Project"}, {"formula": "Ca3P2", "space_group": "C2/m", "share_of_atoms": 0.312, "formation_energy_eV_per_atom": -1.334, "structure_is_from": "OQMD"}, {"formula": "Ca2Si", "space_group": "Pnma", "share_of_atoms": 0.188, "formation_energy_eV_per_atom": -0.544, "structure_is_from": "the Materials Project"}], "energy_above_that_mixture_meV_per_atom": 30}, "notes_on_the_results": {"notes": ["The hull is built from a list of measured and predicted phases of these elements, in the same method. Most of those were relaxed by a learned potential and then loosely by DFT, which in a few left the potential's cell as it was. Unlike the crystal, the competing phases and elements weren't searched for opposed orders of spins that no one atom holds, which could lower some of them.", "The relaxed crystal is itself among the listed phases, one from Alexandria.", "Each spin is spread over several atoms or lies between them. The spin density's absolute value adds up to 0.92 μB per formula unit, and the moments within atomic spheres, without their signs, to 0.24. The state that counts as parallel spins has a net moment of 0.97 μB per formula unit.", "In r²SCAN, a gap as narrow as this crystal's is often half the real one, or less."]}, "run_times": {"relaxation_and_ground_state": ["The learned potential PET-MAD, first guess at the structure, which DFT may not use (16 atoms): 12 s on 4 vCPUs (Intel Xeon).", "r²SCAN single point, 6 runs (16 atoms): from 11 s (75 k-points, light settings) to 31 s (75 k-points, spin-polarised, light settings) on 4 vCPUs (AMD EPYC), summing to 1.9 min.", "r²SCAN single point, 5 runs (16 atoms): from 8 s (245 k-points) to 18 s (75 k-points, spin-polarised, light settings) on 16 vCPUs (AMD EPYC), summing to 69 s.", "r²SCAN relaxation, 2 runs (16 atoms, 5×5×5 k-mesh): 12 s (5 steps) and 18 s (spin-polarised, 4 steps) on 16 vCPUs (AMD EPYC).", "r²SCAN single point, 16 runs (spin-polarised): from 12 s (16 atoms, 36 k-points, light settings) to 3.1 min (32 atoms, 128 k-points) on 4 vCPUs (Intel Xeon), summing to 18 min.", "r²SCAN single point, 2 runs (32 atoms, 128 k-points, spin-polarised): 34 s to 2.5 min each on 16 vCPUs (Intel Xeon).", "r²SCAN relaxation (32 atoms, 128 k-points, spin-polarised, 4 steps): 78 s on 16 vCPUs (Intel Xeon).", "r²SCAN single point with band energies (32 atoms, 128 k-points, bands at 42 k-points, spin-polarised): 9.5 min on 16 vCPUs (Intel Xeon).", "r²SCAN single point with band energies (32 atoms, 128 k-points, bands at 20 k-points, spin-polarised): 5.8 min on 4 vCPUs (Intel Xeon).", "Together these used 5.9 vCPU-hours."]}}